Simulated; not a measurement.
{"formula": "ScRh2In", "space_group": "P4/mmm", "property": "plasma frequency and Fermi velocity", "method": {"name": "r²SCAN", "program": "The DFT code and BoltzTraP2 26.3.1", "known_error": "In our tests on 28 metals, its plasma frequencies missed the measured ones by 13% in the median and were mostly too high, most of all in the magnets Fe and FeSn, at 1.7 and 2.6 times the measured."}, "notes": ["BoltzTraP2 interpolated the bands from 294 irreducible k-points. The sums over the Fermi surface are at 300 K, without spin–orbit coupling. The plasma frequency is Drude's, unscreened. All electrons are taken to have one mean free path λ, which isn't calculated. Correlations that make electrons heavier are left out."], "values": {"plasma_frequency_eV": 2.57, "rms_fermi_velocity_1e5_m_per_s": 6.12, "resistivity_times_mean_free_path_1e-16_ohm_m2": 47.3, "lowest_plasma_frequency_eV": 2.35, "highest_plasma_frequency_eV": 2.96, "resistivity_times_mean_free_path_along_best_axis_1e-16_ohm_m2": 34.7, "resistivity_times_mean_free_path_along_worst_axis_1e-16_ohm_m2": 57.7}, "structure": {"cell": {"a": 4.387, "c": 3.389}, "sites": [["Sc", "1a", 0, 0, 0], ["Rh", "2e", 0, 0.5, 0.5], ["In", "1c", 0.5, 0.5, 0]], "relaxed_in": "r²SCAN", "starting_structure": "a calculated one from the Open Quantum Materials Database"}, "ground_state": {"method": "r²SCAN", "program": "dft", "energy_above_hull_meV_per_atom": 13, "magnetic_order": "none"}, "notes_on_the_results": {"notes": ["The plasma frequency is 2.35 eV in the ab plane and 2.96 along c, with a root mean square of 2.57. On their own k-mesh, these sums have 0.11 states per eV and atom at the Fermi level.", "The resistivity times λ is 57.7 × 10⁻¹⁶ Ω m² in the ab plane and 34.7 along c, with a harmonic mean of 47.3.", "The remaining notes are on the crystal's structure and ground state.", "The crystal lies 13 meV per atom above another structure of this formula, one from the Materials Project in space group Fm-3m."]}, "run_times": {"this_property": ["r²SCAN single point with band energies, 3 runs (4 atoms, 686 k-points): from 6 s (bands at 120 k-points) to 15 s (bands at 320 k-points) on 4 vCPUs (AMD EPYC), summing to 29 s.", "BoltzTraP2, band interpolation and Boltzmann transport, 2 runs (4 atoms): 7 s (4 bands, 120 irreducible k-points) and 8 s (5 bands, 294 irreducible k-points) on 4 vCPUs (AMD EPYC).", "Together these used 2.9 vCPU-minutes."]}}